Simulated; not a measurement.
{"formula": "K2UB2O7", "space_group": "C2/c", "property": "electric field gradients and quadrupole couplings", "method": {"name": "r²SCAN", "program": "dft", "known_error": "In our tests on 74 crystals, 83 quadrupole couplings of various elements lay typically 10% from the measured ones, and within 25% four times in five, though small ones can be far off."}, "notes": ["The gradients are for atoms at rest. Vzz is the tensor's principal value of largest size. A coupling is the size of eQVzz/h, for the isotope's tabulated quadrupole moment Q (Stone, IAEA, INDC(NDS)-0833, 2021). A site's number counts its element's sites in the structure's order. The gradients are calculated with harder PAW data than usual, which can change the gradients at elements other than U by about a tenth.", "Spin–orbit coupling is left out, which can move the gradients at and beside U. In our tests it moved some heavy elements' by next to nothing, and Bi's in Bi₂Se₃ by over half.", "The remaining notes are on the crystal's structure and ground state.", "Where empty 5f levels set the gap, that in r²SCAN can be far narrower than a hybrid functional's, and we haven't tested it against measurement.", "With spin–orbit coupling a gap in r²SCAN is usually too narrow, so it needn't be nearer the real one than the gap without."], "caution": "Some of these results are doubtful; see the notes after them.", "values": {"sites": {"K": {"Vzz_1e21_V_per_m2": 1.44, "asymmetry": 0.51, "isotope": "39K", "quadrupole_coupling_size_MHz": 2.11, "highest_NQR_line_MHz": 1.1}, "U": {"Vzz_1e21_V_per_m2": 82.4, "asymmetry": 0.15, "Vzz_axis": "towards a neighbouring O"}, "B": {"Vzz_1e21_V_per_m2": 3.02, "asymmetry": 0.31, "isotope": "11B", "quadrupole_coupling_size_MHz": 2.97, "highest_NQR_line_MHz": 1.51}, "O1": {"Vzz_1e21_V_per_m2": 9.01, "asymmetry": 0.52, "isotope": "17O", "quadrupole_coupling_size_MHz": 5.58, "highest_NQR_line_MHz": 1.6}, "O2": {"Vzz_1e21_V_per_m2": -5.6, "asymmetry": 0.85, "isotope": "17O", "quadrupole_coupling_size_MHz": 3.46, "highest_NQR_line_MHz": 0.94}, "O3": {"Vzz_1e21_V_per_m2": 5.14, "asymmetry": 0.9, "isotope": "17O", "quadrupole_coupling_size_MHz": 3.18, "highest_NQR_line_MHz": 0.856}, "O4": {"Vzz_1e21_V_per_m2": 1.32, "asymmetry": 0.29, "isotope": "17O", "quadrupole_coupling_size_MHz": 0.816, "highest_NQR_line_MHz": 0.241}}}, "structure": {"cell": {"a": 12.169, "b": 5.169, "c": 12.236, "beta": 112.71}, "sites": [["K", "8f", 0.1026, 0.2243, 0.6585], ["U", "4c", 0.25, 0.25, 0], ["B", "8f", 0.0777, 0.2511, 0.3578], ["O", "4e", 0, 0.1452, 0.25], ["O", "8f", 0.1063, 0.4949, 0.8681], ["O", "8f", 0.1211, 0.0787, 0.4492], ["O", "8f", 0.2003, 0.3273, 0.1209]], "relaxed_in": "r²SCAN", "starting_structure": "a calculated one from the Open Quantum Materials Database"}, "ground_state": {"method": "r²SCAN", "program": "dft", "energy_above_hull_meV_per_atom": 0, "magnetic_order": "none"}, "notes_on_the_results": {"notes": ["Where the asymmetry is near 1, Vzz's sign and axis say little."]}, "run_times": {"this_property": ["r²SCAN single point with electric field gradients (24 atoms, 120 k-points, 800 eV cutoff): 39 s on 16 vCPUs (Intel Xeon)."]}}